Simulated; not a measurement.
{"formula": "TiPdPb", "space_group": "F-43m", "property": "refractive index and optical absorption", "method": {"name": "r²SCAN by independent particles, moved to HSE06's gap, without excitons, local fields, phonons or spin–orbit coupling", "program": "dft", "known_error": "In our tests on 54 crystals with direct gaps over 1.2 eV, it missed the refractive index measured below the gap by 3% on average, while Abbe numbers were about a quarter too high, and absorption near the edge was often only half the measured."}, "notes": ["If p, d or f levels of Pb form a band edge, spin–orbit coupling mixes them, which can brighten a weak or forbidden transition, though not one that parity forbids.", "The onsets share the error of HSE06's gap. In our tests on nine compounds of Pd, Pt or Ir without moments, none an oxide, fluoride or chloride, HSE06 missed the measured gap by 0.3 eV on average, either way.", "Coordinates of k are in the reciprocal axes of the conventional cell.", "The remaining notes are on the crystal's structure and ground state.", "Without spin–orbit coupling, the gap in r²SCAN of a compound of Pb, Bi or Po can be far wider than the real one, as it is in PbTe and Bi₂Te₃."], "caution": "Some of these results are doubtful; see the notes after them.", "structure": {"cell": {"a": 6.268}, "sites": [["Ti", "4a", 0, 0, 0], ["Pd", "4c", 0.25, 0.25, 0.25], ["Pb", "4b", 0.5, 0.5, 0.5]], "relaxed_in": "r²SCAN", "starting_structure": "a calculated one from the Alexandria database"}, "values": {"refractive_index_at_long_wavelengths": 4.74, "electronic_permittivity": 22.5, "refractive_index_at_589_nm": 5.27, "abbe_number": null, "onset_of_direct_absorption_at_1_per_μm_eV": 1.49, "onset_above_band_gap_eV": 0.9, "onset_of_direct_absorption_at_10_per_μm_eV": 1.51, "direct_absorption_at_589_nm_per_μm": 94, "efficiency_of_an_ideal_solar_cell_0.5_μm_thick_by_direct_absorption_percent": 8.2}, "ground_state": {"method": "r²SCAN", "program": "dft", "energy_above_hull_meV_per_atom": 0, "magnetic_order": "none"}, "notes_on_the_results": {"notes": ["Every transition is moved up by 0.33 eV, which makes the least direct gap 1.49 eV, as in HSE06. The band gap in HSE06 is 0.59 eV, and without phonons nothing is absorbed between the two.", "The transition across r²SCAN's least direct gap, at a point near k = (0.17, 0.17, 0), is weak: its Kane energy 2|p|²/m is 0.56 eV, as a mean over polarisations. That is summed over the 2 transitions within about 0.03 eV of the lowest. The first transition at that point whose mean Kane energy is 1 eV or more lies 1.32 eV higher. But absorption is strong just above that gap, so the transition across the least direct gap doesn't describe the edge.", "Up to 8 eV, the mean ε₂, smoothed by 0.1 eV, has peaks of 43 at 2.0 eV, 30 at 2.7 eV, 19 at 3.9 eV and 12 at 5.7 eV.", "Light of 589 nm lies above the direct gap, so the index there is the real part of a complex one, which we haven't tested and which can change fast with the wavelength. The index doesn't rise from 656 nm to 486, where it is 6.38 and 3.94, so it has no Abbe number.", "Sunlight (AM1.5G) offers 62.6 mA/cm² above the band gap of 0.59 eV, of which a film 500 nm thick on a mirror, with no reflection at its front, absorbs 29.3 by direct transitions. With only the radiative loss of a perfect absorber with that gap, a film's efficiency would be 8.2%. With so indirect a gap a real film also absorbs with a phonon's help, as silicon does, and could be far more efficient.", "Spin–orbit coupling, which is left out, narrows the least direct gap by 0.16 eV, and may move the onsets by as much."]}, "run_times": {"this_property": ["HSE06 single point with band energies (3 atoms, 6×6×6 k-mesh, bands at 1 k-point): 14 s on 16 vCPUs (Intel Xeon).", "r²SCAN single point with independent-particle optics (3 atoms, 8×8×8 k-mesh, 45 bands, k·p interpolation between the k-points): 11 s on 4 vCPUs (Intel Xeon).", "r²SCAN single point with independent-particle optics (3 atoms, 8×8×8 k-mesh, 1 k-point for the optics, 16 empty bands): 5 s on 4 vCPUs (Intel Xeon).", "Together these used 4.8 vCPU-minutes."]}}